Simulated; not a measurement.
{"material": "amorphous SiO₂/largely crystalline HfO₂ with an oxide layer of 75% Dy and 25% Zr", "family": "dipole layers between amorphous silica and largely crystalline hafnia", "design": {"dopant": "Dy", "codopant": "Zr", "share": 25}, "added_cations_1e14_per_cm2": {"Dy": 5.44, "Zr": 1.81}, "method": "Learned potentials made this structure. NEP89 quenched the two films, and PET-MAD relaxed them, and then, with every mass set to 25 u, melted the middle of the stack at 5000 K, held it at 3200 K for 4.5 ps, cooled it to 1400 K in 9 ps and then to 100 K, and relaxed it. r²SCAN in our DFT code at 500 eV (PAW, Γ point, dipole correction) then relaxed it for up to 12 steps, towards 0.12 eV/Å. Atoms tagged 0 stayed where the potentials put them, and those tagged 2 moved as one body. The undoped stacks' and crystalline oxides' values were calculated beforehand in our DFT code, with the same PAW files. A threshold shift is the vacuum step of a blank, which is the same stack with a layer of HfO₂, less this stack's. The learned potential is poor for open 4f shells, so it melted Y in place of Dy, and only the DFT relaxation tells the two apart. There Dy is trivalent, with its 4f electrons held in the core, so their levels are left out of the gap.", "check_against_measurements": "This method missed its check: for six elements, differences between mean shifts were 0.32 V off, where 0.25 was allowed and predicting no change gives 0.44. That supports a large change's direction, and not its size. The other quantities are unchecked. Measured with Dy alone, in other stacks: about −0.25 V from a 1 nm cap, of which an unknown share reached the interface (Van Elshocht et al., Journal of Vacuum Science and Technology B 27, 209, 2009). No measured shift was compared for Zr.", "limits": "There is no silicon channel, gate metal or fixed charge, and the layer was put at the interface by hand. The potentials have no explicit long-range electrostatics. PET-MAD's energies favour large dipoles more than r²SCAN's do, so it probably exaggerates differences between layers. The slab's free faces can set its gap. The melt's height is fixed by an assumed volume for each oxide, which the added thickness mostly repeats.", "note": "This is one small glass. Its step scatters from glass to glass by 0.6 to 1.2 V, depending on the layer, so only the mean of many is a prediction. A state's shares are as our DFT code divides it among the atoms, and another division would give other shares.", "caution": "Some of these results are doubtful; see the notes after them.", "zero_of_the_shifts": "The blank only adds HfO₂ to HfO₂, which should shift nothing, yet its vacuum step lies 0.26 ± 0.05 V from that of the stack with no layer, for an unknown cause. So the zero of these shifts is unsure by about that much, and those from the blank were mostly more negative than the measured ones.", "threshold_shift_of_all_cells_V": {"mean": -0.361, "standard_error": 0.074, "cells": 127, "mean_from_the_stack_with_no_layer": -0.1}, "r2SCAN": {"vacuum_step_hafnia_less_silica_eV": -0.799, "slab_gap_eV": 3.928, "highest_filled_state_shares": {"O": 0.96, "Si": 0.0, "Hf": 0.04, "Zr": 0.0, "Dy": 0.0}, "lowest_empty_state_shares": {"O": 0.34, "Si": 0.01, "Hf": 0.13, "Zr": 0.49, "Dy": 0.03}, "threshold_shift_V": -0.57, "largest_force_left_eV_per_angstrom": 0.11, "dopants": {"Dy": {"effective_coordination_number": 5.17, "oxygen_bond_angstrom": 2.258, "share_of_its_oxygens_on_Si": 0.54, "share_of_its_oxygens_on_Hf": 0.5}, "Zr": {"effective_coordination_number": 5.13, "oxygen_bond_angstrom": 2.07, "share_of_its_oxygens_on_Si": 0.45, "share_of_its_oxygens_on_Hf": 0.55}}, "Si_O_Si_bridges": 41, "oxygens_on_one_Si": 14, "O_O_bonds": 0}, "structure_from_the_learned_potentials": {"cell_angstrom": [10.5, 10.5, 29.0], "elements": "O O Si O O O O Si Si O O Si O O O Si O O Si Si Si O O Si O O O Si O O Si Si O O O O O Si Si O O O Si Si O O Si O O Si O O O O O O O O O Si O Si Si O O O O Si Si O O Si Hf O O O Hf Hf O O O Hf O Hf O Hf Hf O O Hf Hf O O O O Hf O O O O Hf Hf O Hf Hf O O O O O O O O O Hf Hf Hf Hf O O O O O Hf O O Hf O O O O Hf O O O Hf Hf O O O Hf O O O Zr O O O Dy O O O O O O Zr O Dy O Dy Dy O Dy O Dy", "tags": "100010111010110001101101111100110011101101010001000101011110010100001000112212121111212222222122211212122112112211121222122111111112122211221221111111111111111111111", "positions_angstrom": [[10.042, 2.54, 11.144], [0.514, 7.755, 7.937], [7.578, 5.099, 5.976], [5.448, 2.96, 7.33], [1.364, 2.022, 12.799], [6.96, 9.418, 5.758], [3.118, 9.005, 20.118], [8.303, 5.96, 10.112], [2.872, 0.368, 9.526], [1.35, 4.02, 5.391], [2.596, 10.321, 13.335], [0.034, 3.964, 6.376], [1.511, 0.997, 10.214], [4.554, 8.695, 12.908], [3.249, 5.728, 5.621], [6.077, 6.374, 8.229], [7.47, 6.648, 5.402], [9.598, 6.494, 9.314], [1.179, 2.244, 11.183], [3.808, 7.034, 6.386], [8.496, 3.085, 10.74], [8.533, 4.355, 9.82], [5.039, 7.69, 5.557], [8.073, 9.873, 11.947], [0.969, 5.212, 12.027], [7.166, 8.876, 12.874], [7.626, 1.966, 9.981], [3.746, 4.034, 10.968], [6.71, 7.757, 7.662], [0.316, 5.029, 7.567], [7.889, 0.57, 9.197], [3.98, 10.151, 12.442], [4.504, 6.445, 7.76], [2.979, 3.756, 7.462], [7.769, 0.88, 12.516], [2.297, 3.328, 10.748], [9.986, 4.03, 13.799], [4.164, 3.02, 8.287], [0.604, 5.184, 13.622], [4.993, 0.793, 12.948], [4.05, 3.232, 5.139], [1.749, 6.107, 9.65], [5.555, 2.891, 5.723], [1.739, 1.01, 14.093], [9.461, 0.794, 8.57], [3.743, 1.508, 8.695], [9.966, 0.881, 7.04], [7.77, 9.897, 10.324], [0.534, 10.145, 6.727], [2.902, 4.169, 5.871], [2.411, 9.718, 8.467], [6.699, 6.289, 9.73], [6.595, 4.036, 5.211], [4.656, 3.502, 12.178], [0.008, 2.388, 6.763], [5.619, 4.641, 17.327], [6.036, 6.586, 13.571], [3.449, 5.589, 11.484], [1.813, 7.704, 11.955], [0.559, 6.25, 8.578], [9.084, 4.483, 5.81], [5.927, 8.206, 13.66], [1.488, 8.949, 7.381], [4.534, 3.927, 9.577], [8.576, 0.774, 6.23], [6.12, 1.372, 5.548], [6.996, 5.216, 7.511], [7.029, 0.372, 6.484], [1.923, 6.288, 11.264], [2.605, 8.134, 6.495], [6.599, 0.377, 8.109], [6.583, 7.89, 6.038], [1.538, 2.04, 17.386], [9.442, 8.749, 15.923], [6.432, 5.523, 23.853], [1.513, 0.275, 22.047], [6.621, 5.741, 18.568], [2.624, 9.022, 22.329], [2.368, 8.809, 15.949], [9.29, 3.773, 21.849], [10.259, 6.551, 13.933], [3.865, 0.419, 19.655], [5.485, 7.495, 18.128], [3.84, 3.757, 19.689], [3.99, 2.025, 23.818], [9.331, 7.276, 19.763], [0.037, 0.272, 23.434], [4.043, 0.276, 21.853], [9.238, 2.025, 23.809], [2.627, 2.025, 22.338], [7.874, 5.522, 22.326], [9.237, 5.528, 23.805], [6.433, 9.018, 23.854], [5.188, 2.251, 19.629], [1.181, 2.023, 23.861], [5.288, 0.269, 23.438], [4.04, 3.772, 21.854], [3.861, 6.249, 15.628], [0.467, 0.318, 17.445], [6.759, 3.77, 22.046], [9.615, 5.372, 17.016], [5.287, 7.27, 23.432], [7.686, 2.371, 14.643], [5.288, 3.771, 23.439], [7.876, 2.022, 22.331], [8.227, 0.058, 18.042], [8.159, 4.044, 18.021], [1.51, 3.773, 22.048], [8.094, 5.204, 15.698], [0.126, 8.565, 18.916], [9.287, 7.272, 21.842], [6.76, 0.271, 22.044], [0.15, 2.396, 19.035], [2.72, 5.527, 20.245], [6.831, 3.573, 16.17], [0.035, 3.773, 23.437], [0.594, 8.872, 16.958], [2.624, 5.524, 22.332], [1.179, 5.525, 23.855], [9.291, 0.276, 21.847], [2.736, 2.123, 20.285], [4.038, 7.27, 21.848], [6.432, 2.019, 23.858], [6.73, 1.264, 18.74], [3.0, 0.871, 17.979], [2.929, 6.91, 17.915], [9.348, 3.72, 19.705], [7.977, 5.557, 20.222], [5.182, 5.463, 19.885], [0.315, 0.29, 14.365], [8.135, 2.015, 20.125], [0.035, 7.272, 23.429], [10.252, 5.438, 19.035], [1.506, 7.273, 22.037], [3.99, 9.02, 23.804], [7.874, 9.021, 22.324], [2.184, 5.344, 16.646], [5.614, 3.772, 14.524], [6.758, 7.272, 22.036], [1.182, 9.019, 23.854], [3.868, 7.098, 19.707], [9.239, 9.023, 23.799], [3.988, 5.525, 23.809], [0.634, 6.655, 16.68], [6.253, 2.319, 13.15], [9.611, 9.551, 12.201], [5.839, 8.579, 15.298], [2.158, 1.844, 15.378], [4.252, 5.249, 13.714], [3.702, 10.287, 10.828], [8.435, 6.386, 11.629], [5.54, 10.198, 18.847], [7.755, 3.483, 12.156], [0.536, 4.0, 16.658], [2.821, 3.822, 17.884], [4.082, 7.945, 16.509], [8.269, 6.977, 17.961], [7.55, 8.861, 16.982], [8.268, 8.904, 20.221], [9.468, 1.901, 13.554], [9.787, 0.216, 19.495], [1.999, 5.046, 14.475], [0.489, 8.624, 13.452], [6.376, 1.863, 16.962], [8.17, 5.506, 13.477]]}, "structure_after_r2SCAN": {"cell_angstrom": [10.5, 10.5, 29.0], "elements": "O O Si O O O O Si Si O O Si O O O Si O O Si Si Si O O Si O O O Si O O Si Si O O O O O Si Si O O O Si Si O O Si O O Si O O O O O O O O O Si O Si Si O O O O Si Si O O Si Hf O O O Hf Hf O O O Hf O Hf O Hf Hf O O Hf Hf O O O O Hf O O O O Hf Hf O Hf Hf O O O O O O O O O Hf Hf Hf Hf O O O O O Hf O O Hf O O O O Hf O O O Hf Hf O O O Hf O O O Zr O O O Dy O O O O O O Zr O Dy O Dy Dy O Dy O Dy", "tags": "100010111010110001101101111100110011101101010001000101011110010100001000112212121111212222222122211212122112112211121222122111111112122211221221111111111111111111111", "positions_angstrom": [[10.018, 2.493, 11.083], [0.514, 7.755, 7.937], [7.578, 5.099, 5.976], [5.448, 2.96, 7.33], [1.331, 1.919, 12.737], [6.96, 9.418, 5.758], [3.063, 8.917, 19.969], [8.301, 5.95, 10.102], [2.871, 0.364, 9.513], [1.35, 4.02, 5.391], [2.596, 10.248, 13.29], [0.034, 3.964, 6.376], [1.488, 0.958, 10.161], [4.528, 8.601, 12.799], [3.249, 5.728, 5.621], [6.077, 6.374, 8.229], [7.47, 6.648, 5.402], [9.593, 6.484, 9.299], [1.148, 2.193, 11.138], [3.808, 7.034, 6.386], [8.483, 3.057, 10.698], [8.516, 4.345, 9.797], [5.039, 7.69, 5.557], [8.066, 9.811, 11.879], [0.905, 5.117, 11.963], [7.14, 8.809, 12.767], [7.608, 1.942, 9.943], [3.713, 3.966, 10.954], [6.71, 7.757, 7.662], [0.316, 5.029, 7.567], [7.896, 0.549, 9.177], [3.967, 10.081, 12.403], [4.504, 6.445, 7.76], [2.979, 3.756, 7.462], [7.738, 0.818, 12.422], [2.268, 3.274, 10.695], [9.963, 3.877, 13.721], [4.164, 3.02, 8.287], [0.564, 5.049, 13.565], [4.997, 0.69, 12.949], [4.05, 3.232, 5.139], [1.745, 6.106, 9.649], [5.555, 2.891, 5.723], [1.736, 0.926, 14.04], [9.461, 0.794, 8.57], [3.743, 1.508, 8.695], [9.966, 0.881, 7.04], [7.801, 9.839, 10.257], [0.534, 10.145, 6.727], [2.902, 4.169, 5.871], [2.411, 9.718, 8.467], [6.695, 6.286, 9.727], [6.595, 4.036, 5.211], [4.607, 3.38, 12.143], [0.008, 2.388, 6.763], [5.595, 4.592, 17.155], [6.024, 6.509, 13.454], [3.408, 5.51, 11.492], [1.755, 7.602, 12.024], [0.559, 6.25, 8.578], [9.084, 4.483, 5.81], [5.907, 8.123, 13.541], [1.488, 8.949, 7.381], [4.524, 3.931, 9.57], [8.576, 0.774, 6.23], [6.12, 1.372, 5.548], [6.996, 5.216, 7.511], [7.029, 0.372, 6.484], [1.884, 6.218, 11.274], [2.605, 8.134, 6.495], [6.599, 0.377, 8.109], [6.583, 7.89, 6.038], [1.516, 1.987, 17.296], [9.494, 8.663, 15.758], [6.374, 5.442, 23.702], [1.455, 0.194, 21.896], [6.578, 5.684, 18.41], [2.566, 8.941, 22.178], [2.358, 8.783, 15.857], [9.232, 3.693, 21.697], [10.2, 6.39, 13.92], [3.806, 0.326, 19.512], [5.479, 7.425, 17.984], [3.81, 3.668, 19.558], [3.932, 1.944, 23.666], [9.286, 7.214, 19.626], [-0.021, 0.191, 23.283], [3.985, 0.195, 21.702], [9.18, 1.944, 23.657], [2.569, 1.944, 22.187], [7.816, 5.442, 22.174], [9.179, 5.447, 23.653], [6.375, 8.937, 23.702], [5.146, 2.151, 19.508], [1.123, 1.942, 23.71], [5.23, 0.188, 23.287], [3.982, 3.691, 21.703], [3.816, 6.251, 15.492], [0.431, 0.26, 17.357], [6.701, 3.69, 21.895], [9.614, 5.335, 16.884], [5.229, 7.189, 23.28], [7.688, 2.241, 14.59], [5.23, 3.69, 23.288], [7.818, 1.941, 22.18], [8.184, -0.021, 17.866], [8.137, 3.967, 17.861], [1.452, 3.692, 21.896], [8.068, 5.163, 15.595], [0.08, 8.508, 18.806], [9.229, 7.191, 21.691], [6.702, 0.19, 21.892], [0.092, 2.337, 18.903], [2.684, 5.45, 20.091], [6.859, 3.482, 16.096], [-0.023, 3.692, 23.285], [0.603, 8.83, 16.872], [2.566, 5.444, 22.18], [1.122, 5.444, 23.704], [9.234, 0.196, 21.695], [2.674, 2.048, 20.123], [3.98, 7.189, 21.696], [6.374, 1.938, 23.706], [6.656, 1.141, 18.601], [2.968, 0.78, 17.831], [2.92, 6.858, 17.78], [9.289, 3.647, 19.563], [7.927, 5.488, 20.068], [5.152, 5.378, 19.728], [0.326, 0.199, 14.35], [8.079, 1.928, 19.968], [-0.023, 7.191, 23.277], [10.205, 5.371, 18.911], [1.449, 7.192, 21.885], [3.932, 8.94, 23.652], [7.816, 8.941, 22.172], [2.182, 5.288, 16.532], [5.711, 3.764, 14.403], [6.7, 7.191, 21.885], [1.124, 8.939, 23.702], [3.841, 7.014, 19.572], [9.181, 8.942, 23.648], [3.93, 5.444, 23.658], [0.64, 6.606, 16.58], [6.241, 2.226, 13.099], [9.599, 9.538, 12.206], [5.838, 8.508, 15.17], [2.159, 1.798, 15.297], [4.27, 5.179, 13.662], [3.706, 10.271, 10.796], [8.442, 6.359, 11.617], [5.462, 10.088, 18.689], [7.726, 3.418, 12.105], [0.518, 3.954, 16.55], [2.812, 3.749, 17.75], [4.075, 7.927, 16.404], [8.252, 6.918, 17.808], [7.567, 8.771, 16.794], [8.202, 8.832, 20.061], [9.46, 1.745, 13.481], [9.72, 0.155, 19.353], [1.986, 4.937, 14.38], [0.388, 8.504, 13.498], [6.269, 1.793, 16.856], [8.118, 5.347, 13.406]]}, "notes_on_the_results": {"known_limit": "Where our DFT code holds a lanthanide's 4f shell in the core, it uses pslibrary's PAW files with an added f projector. That projector was set by agreement with VASP, so a repeat in VASP isn't wholly independent. "}, "run_times": ["melt and quench of 2 cells with the learned potential PET-MAD, 64 runs (165 atoms): 3,005 to 5,240 s each on 4 vCPUs (AMD EPYC).", "r²SCAN relaxation in our DFT code, 128 runs (165 atoms): 149 to 958 s each on 16 vCPUs (AMD EPYC, Intel Xeon).", "HSE06 single point in our DFT code, 4 runs (165 atoms): 611 to 1,019 s each on 16 vCPUs (AMD EPYC, Intel Xeon)."]}